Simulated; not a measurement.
{"fragment": "SiH3SiHSiH3", "formula": "Si3H7", "covered_by": "O*, 15 in the cell, or 12.1 a nm²", "face": "tetragonal MoSi₂(112)", "about": "Part of a network of reactions for the thermal atomic layer deposition of MoSi2 on itself. The slab was cut from the crystal at rev-vdW-DF2's lattice (a = 3.215, c = 7.867 Å), and is 8.3 Å thick, with its lowest 57% of atoms held and Si outermost. In rev-vdW-DF2 it had the lowest surface energy of 19 endings of 9 low-index faces that aren't polar, each in its smallest cell, at chemical potentials midway between those of the film's equilibria with its two neighbouring solids. In rev-vdW-DF2's tests of this slab with Cl, CO and an adatom, a finer k-mesh than the energies' moved an energy of adsorption by up to 0.02 eV (1.8%), a wider cell (where the site was the same) by 0.03 eV (2.3%), and more held layers by 0.09 eV (7.4%), where the percentages are of those energies' mean size. Its outer atoms shift off their symmetric places, in patterns that lie within 0.02 eV a cell of one another. The film is taken to be this form of the crystal, though it may grow in another, or be amorphous.", "method": "Plane-wave PAW DFT in our DFT code. rev-vdW-DF2 made the structures and vibrations, from starts that learned potentials proposed, and r²SCAN+rVV10, optB88-vdW and RPBE are single points on those structures. optB88-vdW is close kin to rev-vdW-DF2, so their agreement shows little. RPBE has no dispersion, so it binds large fragments too weakly, to the slab and to each other. A star marks what is adsorbed. Energies are electronic, with no zero-point energy unless they say so. PET-MAD ran with D3 dispersion. The slab is Mo24Si60, with its lowest 48 atoms held, in a cell of 1.24 nm² by 27.5 Å, with a dipole correction. Its k-mesh is 2×2 shifted for structures and 3×3 for energies, which are extrapolated from a Gaussian smearing of 0.2 eV. Each energy had a search for lower electronic states. rev-vdW-DF2's also tested for a magnet, and the other methods have spin only where it found one. In a bond or a structure the slab's atoms are marked (s) and the layer's (l), and z is from the slab's highest atom under the layer alone. Atoms count as bonded within 1.22 times the sum of their covalent radii plus 0.1 Å, and hollows of different stacking aren't told apart. Wavenumbers are with the slab held still, so by the reduced mass the stretch of a bond to one of its atoms is too low, by up to about half where that atom is much the lighter. The layer is held still too, so the stretch of a heavy atom's bond to one of its light atoms can be several times too low. The layer's copies are spectators, and whatever the equation names is added to them. Every structure has that same count, which stay whole on the slab but are arranged anew, and its energy is taken against the layer alone, as its own search arranged it, which needn't be the lowest way. What is added can squeeze the spectators into the rest of a small cell, which can cost more than on a wide face at this coverage. Only a metal atom that is added, bare or in a complex, may bond to spectators, and not if one of its ligands is their like. Any other bond to one counts as another species, and so as another step. Whether such a layer would form, or last at a process's temperature, isn't tested here.", "the_layer_alone_in_rev-vdW-DF2": {"copies_by_their_bonds": {"O to 2 Si": 9, "O to 1 Mo and 2 Si": 6}, "it_rebuilds_the_face": "It moves atoms of the slab by up to about 1.5 Å."}, "known_errors": ["Against 9 binding energies of H, O and small molecules on Ru, Rh and Ir, derived from measurements, the mean absolute error was 0.33 eV (29% of the mean size) in rev-vdW-DF2, 0.49 (43%) in r²SCAN+rVV10, 0.33 (29%) in optB88-vdW and 0.29 (25%) in RPBE. In rev-vdW-DF2, all of them were too strong. RPBE's error is mostly that of NH₃ and two alkanes, which it binds too weakly or not at all. In rev-vdW-DF2, 7 differences between them of over 0.2 eV (0.61 on average) were 25% off, and 100% had the right sign. So rev-vdW-DF2 missed our pass mark (0.2 eV and 25%, with differences under 50% off and 85% right in sign). Trends between faces are barely tested. No measured case had a halogen, a precursor or a large ligand, or was on Mo or a compound.", "That check is of clean faces. Among spectators only two values were checked, water's binding among O on Ru and CO's barrier to burning among O on Rh (with 0.44 of a layer, against the measured 0.5), and the mean absolute error was 0.18 eV (20% of the mean size) in rev-vdW-DF2, 0.33 (37%) in r²SCAN+rVV10, 0.18 (21%) in optB88-vdW and 0.27 (30%) in RPBE. These are too few for a pass.", "A lower arrangement may exist. A fragment that is no step's reactant has seldom had such a start.", "Of 161 random states and tops on covered faces, a search twice as long from another seed found one lower by over 0.1 eV for 29 (18%), by 1.12 eV at most, and only a higher one for 25. It found one for 1 of the 2 that had none.", "In 14 random cases with no spin in the narrower cells, VASP's r²SCAN+rVV10 gave the saddles' heights over their two ends within 0.008 eV of this program's on average (1.0% of their mean size), and 0.04 eV at worst."], "search": "The learned potential PET-MAD relaxed 68 starts, and then 32 changes to the lowest. Some were set aside, as it bonded to a spectator (14 starts); one of the slab's atoms left its site (6 starts); it broke up (2 starts). Another learned potential relaxed the lowest again. DFT relaxed 4 of the proposed structures.", "reaction": "3 SiH4(g) → SiH3SiHSiH3* + 2.5 H2(g)", "its_energy_eV": {"covered": {"rev-vdW-DF2": -0.6, "r²SCAN+rVV10": -0.56, "optB88-vdW": -0.74, "RPBE": 0.67, "range": "1.41 eV, 219% of their mean size (0.18 eV without RPBE)", "signs": "differ, but only by RPBE's"}, "clean": {"rev-vdW-DF2": -1.08, "r²SCAN+rVV10": -1.09, "optB88-vdW": -1.12, "RPBE": -0.27}}, "rise_from_the_clean_face_eV": {"rev-vdW-DF2": 0.49, "r²SCAN+rVV10": 0.53, "optB88-vdW": 0.38, "RPBE": 0.95, "range": "0.57 eV, 97% of their mean size (0.15 eV without RPBE)", "signs": "agree"}, "in_rev-vdW-DF2": {"bonded": "H to 1 Si; Si to 1 Si", "bonded_on_the_clean_face": "Si to 1 Si", "bonds_to_the_slab_Å": {"H3–Si(s)": [1.82], "Si5–Si(s)": [2.39]}, "own_bonds_Å": {"Si1–H2": 1.49, "Si1–H3": 1.55, "Si1–H4": 1.49, "Si1–Si5": 2.34, "Si5–H6": 1.5, "Si5–Si7": 2.34, "Si7–H8": 1.53, "Si7–H9": 1.49, "Si7–H10": 1.49}, "bader_charge_e": -0.0, "bader_charges_e": {"Si1": 1.8, "Si5": 0.74, "Si7": 1.85}, "work_function_eV": {"the_layer_alone": 5.82, "with_it": 5.08}, "wavenumbers_cm-1": "63 82 95 127 141 146 252 338 378 403 430 451 480 508 573 606 633 809 829 891 893 898 1005 1849 1932 2121 2161 2166 2186 2188", "to_the_nearest_spectators_Å": ["H8–O(l) 2.42", "Si5–O(l) 3.20", "Si1–O(l) 3.26"], "structure_Å": "Si1 0.00 0.00 2.51; H2 0.41 -1.15 3.36; H3 0.53 -0.37 1.10; H4 0.73 1.25 2.87; Si5 -2.30 0.31 2.16; H6 -3.09 -0.65 2.99; Si7 -2.80 2.53 2.68; H8 -2.77 3.19 1.30; H9 -4.15 2.77 3.24; H10 -1.74 3.24 3.46; Si(s) 1.48 0.24 -0.33; Si(s) -2.66 0.03 -0.19; O(l) -2.58 4.92 -0.38; O(l) -2.80 -1.72 -0.27; O(l) -0.46 -2.67 0.70"}, "notes_on_the_results": {"doubts": ["SiH3SiHSiH3*, with the layer, moves an atom of the slab by about 1.45 Å, so it doesn't simply lie on the face as that was cut."]}, "run_times": ["a search for a fragment's layers with the learned potential PET-MAD (105 atoms): 2,355 s on 16 vCPUs (AMD EPYC).", "anneals by molecular dynamics, and relaxations with a learned potential, and not DFT (99 atoms): 109 s on one shared H100.", "relaxations with a learned potential, and not DFT, 2 runs (99 to 109 atoms): 1 to 2 s each on one shared H100.", "rev-vdW-DF2 relaxation of a slab in our DFT code, 9 runs (99 to 109 atoms): 56 to 330 s each on 16 vCPUs (AMD EPYC, Intel Xeon).", "rev-vdW-DF2 single point on a slab in our DFT code, with a search for lower electronic states, 4 runs (99 to 109 atoms): 34 to 382 s each on 16 vCPUs (AMD EPYC).", "a search for a fragment's poses with the learned potential PET-MAD (94 atoms): 587 s on 16 vCPUs (AMD EPYC).", "a search for a fragment's poses among spectators with the learned potential PET-MAD (109 atoms): 510 s on 16 vCPUs (AMD EPYC).", "r²SCAN+rVV10 single point on a slab in our DFT code, with a search for lower electronic states, 2 runs (99 to 109 atoms): 184 to 504 s each on 16 vCPUs (AMD EPYC, Intel Xeon).", "optB88-vdW single point on a slab in our DFT code, with a search for lower electronic states, 2 runs (99 to 109 atoms): 73 to 100 s each on 16 vCPUs (AMD EPYC, Intel Xeon).", "RPBE single point on a slab in our DFT code, with a search for lower electronic states, 2 runs (99 to 109 atoms): 50 to 52 s each on 16 vCPUs (AMD EPYC, Intel Xeon).", "rev-vdW-DF2 force constants of an adsorbate by finite differences in our DFT code, 2 runs (109 atoms): 377 to 773 s each on 16 vCPUs (AMD EPYC, Intel Xeon)."]}